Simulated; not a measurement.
{"material": "amorphous SiO₂/largely crystalline HfO₂ with an oxide layer of 75% Mg and 25% Zr", "family": "dipole layers between amorphous silica and largely crystalline hafnia", "design": {"dopant": "Zr", "codopant": "Mg", "share": 75}, "added_cations_1e14_per_cm2": {"Mg": 5.44, "Zr": 1.81}, "method": "Learned potentials made this structure. NEP89 quenched the two films, and PET-MAD relaxed them, and then, with every mass set to 25 u, melted the middle of the stack at 5000 K, held it at 3200 K for 4.5 ps, cooled it to 1400 K in 9 ps and then to 100 K, and relaxed it. r²SCAN at 500 eV (PAW, Γ point, dipole correction) then relaxed it for up to 12 steps, towards 0.12 eV/Å. Atoms tagged 0 stayed where the potentials put them, and those tagged 2 moved as one body. The undoped stacks' and crystalline oxides' values were calculated beforehand in the DFT code, with the same PAW files. A threshold shift is the vacuum step of a blank, which is the same stack with a layer of HfO₂, less this stack's.", "check_against_measurements": "This method missed its check: for six elements, differences between mean shifts were 0.32 V off, where 0.25 was allowed and predicting no change gives 0.44. That supports a large change's direction, and not its size. The other quantities are unchecked. No measured shift was compared for Zr.", "limits": "There is no silicon channel, gate metal or fixed charge, and the layer was put at the interface by hand. The potentials have no explicit long-range electrostatics. PET-MAD's energies favour large dipoles more than r²SCAN's do, so it probably exaggerates differences between layers. The slab's free faces can set its gap. The melt's height is fixed by an assumed volume for each oxide, which the added thickness mostly repeats.", "note": "This is one small glass. Its step scatters from glass to glass by 0.6 to 1.2 V, depending on the layer, so only the mean of many is a prediction. A state's shares are as the DFT code divides it among the atoms, and another division would give other shares.", "zero_of_the_shifts": "The blank only adds HfO₂ to HfO₂, which should shift nothing, yet its vacuum step lies 0.26 ± 0.05 V from that of the stack with no layer, for an unknown cause. So the zero of these shifts is unsure by about that much, and those from the blank were mostly more negative than the measured ones. This layer's mean shift is negative from the blank and positive from the stack with no layer, so the calculation doesn't show which way it moves a threshold.", "threshold_shift_of_all_cells_V": {"mean": -0.155, "standard_error": 0.074, "cells": 128, "mean_from_the_stack_with_no_layer": 0.11}, "r2SCAN": {"vacuum_step_hafnia_less_silica_eV": -2.174, "slab_gap_eV": 3.353, "highest_filled_state_shares": {"O": 0.95, "Si": 0.03, "Hf": 0.0, "Mg": 0.02, "Zr": 0.0}, "lowest_empty_state_shares": {"O": 0.4, "Si": 0.0, "Hf": 0.59, "Mg": 0.0, "Zr": 0.0}, "threshold_shift_V": 0.23, "largest_force_left_eV_per_angstrom": 0.118, "dopants": {"Mg": {"effective_coordination_number": 4.28, "oxygen_bond_angstrom": 2.028, "share_of_its_oxygens_on_Si": 0.85, "share_of_its_oxygens_on_Hf": 0.3}, "Zr": {"effective_coordination_number": 4.63, "oxygen_bond_angstrom": 2.045, "share_of_its_oxygens_on_Si": 0.7, "share_of_its_oxygens_on_Hf": 0.4}}, "Si_O_Si_bridges": 37, "oxygens_on_one_Si": 22, "O_O_bonds": 0}, "structure_from_the_learned_potentials": {"cell_angstrom": [10.5, 10.5, 28.0], "elements": "O O O O O Si Si O Si Si Si Si O O O O O O Si O O O Si O Si Si O Si Si O O O O O O Si O O O O Si O O O O Si Si Si O O O Si Si Si O O O O O O O Si O O O Si O O Si Si O O Hf Hf O Hf Hf O Hf O O O O O Hf O O O O Hf O O Hf Hf Hf Hf Hf O Hf O O Hf Hf O O O O O O O O Hf O O Hf O Hf O O O O O Hf O O Hf O O O O O Hf O O O O Hf O Hf O O O Hf O Mg O O Mg O Mg O O Mg Zr Zr Mg O O O Mg O O", "tags": "111000101010110100111100010011000101110011101011010100111101110001110000212121122211121111122121111122212111222222222221211111122122211121121222111111111111111111", "positions_angstrom": [[7.414, 2.235, 13.848], [1.516, 7.65, 9.974], [8.834, 8.67, 12.53], [3.056, 2.138, 5.144], [9.836, 2.84, 7.437], [6.588, 8.017, 8.394], [8.511, 7.196, 13.05], [6.633, 6.939, 7.189], [2.894, 8.23, 9.278], [5.746, 5.693, 6.701], [4.345, 4.002, 10.592], [9.728, 3.36, 5.882], [9.786, 9.749, 10.216], [5.334, 6.047, 15.199], [7.892, 8.933, 8.239], [0.622, 1.957, 9.457], [4.562, 0.267, 6.311], [6.863, 2.815, 7.377], [6.156, 6.607, 11.28], [9.423, 1.133, 12.524], [3.708, 3.135, 11.84], [6.454, 7.298, 9.833], [1.737, 2.535, 5.978], [1.404, 1.349, 7.054], [3.181, 6.99, 6.557], [0.208, 6.882, 9.365], [0.522, 5.616, 8.386], [4.098, 9.515, 7.178], [8.916, 2.468, 13.258], [5.003, 10.444, 12.126], [2.936, 9.624, 8.33], [5.341, 8.984, 8.067], [10.031, 4.957, 6.008], [9.869, 2.578, 14.644], [1.696, 6.51, 6.156], [10.019, 5.094, 11.842], [3.745, 8.585, 10.617], [9.818, 6.111, 10.51], [3.284, 7.019, 8.192], [5.412, 4.876, 8.063], [2.112, 9.627, 13.862], [0.963, 4.447, 11.586], [5.267, 5.272, 11.142], [1.871, 3.975, 6.746], [3.14, 4.422, 9.666], [6.883, 3.196, 5.782], [3.823, 5.607, 14.784], [4.046, 2.406, 15.382], [3.531, 8.483, 6.055], [3.914, 4.572, 17.536], [0.426, 2.668, 5.022], [4.427, 8.93, 12.07], [5.512, 3.273, 8.177], [0.095, 1.511, 8.009], [10.126, 8.026, 8.375], [7.556, 6.314, 12.058], [3.141, 5.927, 13.363], [9.905, 6.253, 13.046], [6.562, 4.777, 5.653], [0.872, 8.585, 13.598], [1.01, 4.62, 14.435], [9.337, 9.439, 8.699], [9.449, 0.382, 7.912], [4.343, 6.039, 5.977], [8.344, 2.953, 5.174], [10.419, 3.941, 15.368], [5.396, 2.986, 9.765], [5.523, 7.751, 12.273], [0.892, 5.282, 6.848], [4.426, 1.811, 5.935], [4.299, 2.592, 7.358], [5.72, 2.302, 5.087], [7.402, 1.836, 22.548], [0.416, 2.761, 18.829], [2.149, 0.692, 22.967], [0.442, 8.044, 18.814], [3.902, 1.843, 22.548], [4.884, 7.582, 17.145], [9.191, 0.225, 17.771], [2.146, 5.946, 22.975], [0.399, 3.096, 20.969], [9.149, 8.386, 22.917], [5.705, 6.894, 19.34], [3.984, 10.059, 17.503], [3.804, 2.907, 18.788], [5.654, 0.692, 22.971], [2.111, 10.172, 15.376], [3.164, 2.072, 16.729], [3.935, 1.47, 14.096], [7.326, 2.805, 18.871], [9.129, 1.688, 19.21], [0.397, 5.621, 21.161], [3.897, 7.096, 22.545], [2.022, 0.227, 17.313], [9.15, 9.754, 21.439], [5.629, 5.619, 17.805], [7.365, 8.116, 18.916], [5.653, 4.188, 19.374], [8.999, 5.534, 17.583], [9.108, 9.484, 19.349], [9.147, 5.944, 22.978], [0.399, 1.839, 22.548], [5.651, 9.757, 21.442], [5.529, 1.759, 18.65], [5.649, 5.948, 22.975], [2.12, 9.47, 19.201], [7.471, 9.402, 17.259], [2.0, 4.228, 19.231], [7.402, 0.371, 21.15], [5.649, 3.134, 22.922], [9.15, 3.131, 22.931], [2.148, 9.76, 21.439], [2.146, 8.387, 22.911], [0.398, 8.347, 20.958], [7.4, 7.093, 22.547], [0.398, 0.374, 21.153], [9.149, 4.503, 21.456], [7.409, 3.094, 20.969], [5.646, 8.388, 22.917], [2.361, 7.028, 18.716], [3.9, 8.348, 20.959], [0.26, 6.532, 17.314], [2.021, 5.491, 17.49], [2.698, 6.285, 15.786], [0.543, 3.937, 16.971], [5.86, 0.294, 17.143], [0.281, 9.391, 17.362], [7.404, 8.343, 20.961], [3.898, 5.62, 21.162], [5.771, 9.54, 19.268], [3.903, 0.374, 21.155], [5.649, 4.508, 21.453], [2.151, 3.134, 22.923], [7.692, 1.521, 17.143], [9.185, 4.223, 19.139], [7.159, 4.198, 17.375], [0.398, 7.095, 22.545], [9.09, 6.998, 19.081], [4.018, 8.423, 18.801], [9.148, 0.687, 22.969], [2.178, 1.682, 18.997], [7.401, 5.62, 21.161], [2.146, 4.507, 21.452], [3.901, 3.096, 20.966], [3.483, 1.249, 12.221], [0.277, 1.391, 17.292], [7.869, 7.349, 14.517], [1.4, 3.698, 9.75], [1.788, 0.206, 12.631], [1.306, 6.64, 14.022], [5.909, 9.834, 15.255], [9.06, 3.838, 12.332], [7.399, 3.014, 15.697], [10.282, 9.942, 12.096], [6.328, 7.884, 15.61], [2.393, 4.168, 12.922], [7.353, 6.758, 17.21], [5.58, 2.072, 15.882], [9.011, 4.697, 15.683], [5.856, 0.798, 13.827], [3.468, 8.825, 13.405], [3.78, 3.939, 14.856]]}, "structure_after_r2SCAN": {"cell_angstrom": [10.5, 10.5, 28.0], "elements": "O O O O O Si Si O Si Si Si Si O O O O O O Si O O O Si O Si Si O Si Si O O O O O O Si O O O O Si O O O O Si Si Si O O O Si Si Si O O O O O O O Si O O O Si O O Si Si O O Hf Hf O Hf Hf O Hf O O O O O Hf O O O O Hf O O Hf Hf Hf Hf Hf O Hf O O Hf Hf O O O O O O O O Hf O O Hf O Hf O O O O O Hf O O Hf O O O O O Hf O O O O Hf O Hf O O O Hf O Mg O O Mg O Mg O O Mg Zr Zr Mg O O O Mg O O", "tags": "111000101010110100111100010011000101110011101011010100111101110001110000212121122211121111122121111122212111222222222221211111122122211121121222111111111111111111", "positions_angstrom": [[7.219, 2.411, 13.498], [1.445, 7.679, 9.895], [8.678, 8.804, 12.344], [3.056, 2.138, 5.144], [9.836, 2.84, 7.437], [6.588, 8.017, 8.394], [8.417, 7.336, 12.916], [6.633, 6.939, 7.189], [2.846, 8.219, 9.239], [5.746, 5.693, 6.701], [4.266, 4.098, 10.482], [9.728, 3.36, 5.882], [9.885, 9.613, 10.069], [5.147, 6.202, 14.902], [7.892, 8.933, 8.239], [0.644, 1.956, 9.449], [4.562, 0.267, 6.311], [6.863, 2.815, 7.377], [6.045, 6.686, 11.272], [9.233, 1.282, 12.184], [3.548, 3.243, 11.681], [6.401, 7.355, 9.843], [1.737, 2.535, 5.978], [1.404, 1.349, 7.054], [3.181, 6.99, 6.557], [0.149, 6.953, 9.236], [0.522, 5.616, 8.386], [4.098, 9.515, 7.178], [8.728, 2.612, 12.924], [4.846, 10.551, 11.894], [2.936, 9.624, 8.33], [5.341, 8.984, 8.067], [10.031, 4.957, 6.008], [9.681, 2.716, 14.308], [1.696, 6.51, 6.156], [9.851, 5.252, 11.602], [3.706, 8.51, 10.571], [9.608, 6.298, 10.314], [3.284, 7.019, 8.192], [5.412, 4.876, 8.063], [1.972, 9.761, 13.628], [0.799, 4.621, 11.333], [5.145, 5.368, 11.114], [1.871, 3.975, 6.746], [3.099, 4.478, 9.496], [6.883, 3.196, 5.782], [3.642, 5.789, 14.435], [3.826, 2.602, 15.04], [3.531, 8.483, 6.055], [3.67, 4.812, 17.146], [0.426, 2.668, 5.022], [4.341, 9.022, 11.969], [5.512, 3.273, 8.177], [0.095, 1.511, 8.009], [10.166, 8.033, 8.122], [7.436, 6.373, 12.038], [2.965, 6.1, 13.012], [9.803, 6.398, 12.836], [6.562, 4.777, 5.653], [0.736, 8.718, 13.375], [0.849, 4.75, 14.147], [9.368, 9.401, 8.565], [9.449, 0.382, 7.912], [4.343, 6.039, 5.977], [8.344, 2.953, 5.174], [10.198, 4.095, 15.019], [5.367, 3.043, 9.772], [5.468, 7.876, 12.295], [0.892, 5.282, 6.848], [4.426, 1.811, 5.935], [4.299, 2.592, 7.358], [5.72, 2.302, 5.087], [7.164, 2.093, 22.135], [0.176, 2.999, 18.451], [1.911, 0.949, 22.555], [0.197, 8.277, 18.399], [3.663, 2.1, 22.135], [4.683, 7.884, 16.715], [8.961, 0.47, 17.378], [1.908, 6.203, 22.563], [0.161, 3.353, 20.556], [8.911, 8.643, 22.504], [5.428, 7.162, 18.919], [3.758, 10.328, 17.151], [3.576, 3.148, 18.389], [5.416, 0.949, 22.558], [1.907, 10.379, 15.093], [2.933, 2.318, 16.387], [3.702, 1.613, 13.804], [7.095, 3.058, 18.467], [8.892, 1.927, 18.825], [0.159, 5.878, 20.748], [3.659, 7.353, 22.132], [1.791, 0.468, 16.997], [8.912, 10.01, 21.026], [5.386, 5.86, 17.385], [7.13, 8.355, 18.508], [5.427, 4.453, 18.965], [8.754, 5.774, 17.164], [8.876, 9.723, 18.946], [8.909, 6.201, 22.565], [0.16, 2.096, 22.136], [5.412, 10.014, 21.03], [5.3, 2.016, 18.264], [5.411, 6.205, 22.562], [1.877, 9.715, 18.81], [7.262, 9.639, 16.868], [1.759, 4.491, 18.837], [7.164, 0.628, 20.737], [5.41, 3.391, 22.51], [8.912, 3.388, 22.518], [1.91, 10.017, 21.026], [1.908, 8.644, 22.498], [0.16, 8.604, 20.545], [7.162, 7.35, 22.135], [0.16, 0.631, 20.74], [8.911, 4.76, 21.043], [7.17, 3.351, 20.556], [5.407, 8.645, 22.504], [2.136, 7.287, 18.274], [3.662, 8.605, 20.546], [0.025, 6.764, 16.9], [1.776, 5.718, 17.103], [2.512, 6.498, 15.413], [0.28, 4.156, 16.625], [5.643, 0.513, 16.785], [0.041, 9.624, 16.97], [7.166, 8.6, 20.548], [3.66, 5.877, 20.749], [5.555, 9.8, 18.855], [3.664, 0.631, 20.742], [5.411, 4.765, 21.04], [1.913, 3.39, 22.51], [7.463, 1.768, 16.765], [8.93, 4.475, 18.736], [6.919, 4.444, 16.968], [0.159, 7.352, 22.132], [8.86, 7.232, 18.666], [3.793, 8.662, 18.39], [8.91, 0.944, 22.556], [1.944, 1.94, 18.651], [7.163, 5.877, 20.748], [1.908, 4.764, 21.039], [3.663, 3.353, 20.553], [3.29, 1.35, 11.92], [0.058, 1.629, 16.926], [7.824, 7.54, 14.394], [1.343, 3.776, 9.601], [1.653, 0.294, 12.368], [1.162, 6.791, 13.734], [5.71, 10.073, 14.896], [8.888, 3.991, 12.032], [7.156, 3.266, 15.305], [10.149, 10.067, 11.918], [6.104, 8.116, 15.197], [2.215, 4.311, 12.662], [7.102, 6.989, 16.847], [5.364, 2.302, 15.525], [8.784, 4.857, 15.278], [5.662, 1.03, 13.508], [3.352, 8.956, 13.279], [3.576, 4.127, 14.501]]}, "run_times": ["melt and quench of 2 cells with the learned potential PET-MAD, 64 runs (162 atoms): 2,016 to 4,498 s each on 4 vCPUs (AMD EPYC, Intel Xeon).", "r²SCAN relaxation, 128 runs (162 atoms): 100 to 1,011 s each on 16 vCPUs (AMD EPYC, Intel Xeon).", "HSE06 single point, 4 runs (162 atoms): 415 to 846 s each on 16 vCPUs (AMD EPYC, Intel Xeon)."]}